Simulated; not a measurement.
{"material": "amorphous SiO₂/largely crystalline HfO₂ with an oxide layer of 50% Mg and 50% Sc, at 10.9×10¹⁴ cations/cm²", "family": "thinner and thicker dipole layers between amorphous silica and largely crystalline hafnia", "design": {"dopant": "Sc", "codopant": "Mg", "share": 50, "cations": 12}, "added_cations_1e14_per_cm2": {"Mg": 5.44, "Sc": 5.44}, "method": "Learned potentials made this structure. NEP89 quenched the two films, and PET-MAD relaxed them, and then, with every mass set to 25 u, melted the middle of the stack at 5000 K, held it at 3200 K for 4.5 ps, cooled it to 1400 K in 9 ps and then to 100 K, and relaxed it. r²SCAN at 500 eV (PAW, Γ point, dipole correction) then relaxed it for up to 12 steps, towards 0.12 eV/Å. Atoms tagged 0 stayed where the potentials put them, and those tagged 2 moved as one body. The undoped stacks' and crystalline oxides' values were calculated beforehand in the DFT code, with the same PAW files. A threshold shift is the vacuum step of a blank, which is the same stack with a layer of HfO₂, less this stack's. The blank's layer has as many cations as this one. What HSE06 adds to the blank is taken from a blank with eight. No cell was tested for whether bonds still join the silica to the hafnia.", "check_against_measurements": "At this dose the method failed its check. With La, Al and Y, mean shifts from the blank were 0.37 V off, where predicting no shift gives 0.29, though the three came out in the measured order. From the stack with no layer, which wasn't the check's zero, they were 0.20 V off. The measured values were interpolated or scaled from other doses, and the other elements and quantities are unchecked at this one. Measured with Mg alone, in other stacks: −0.2 V (Ritzenthaler et al., ICICDT 2015) and −0.5 V (Sato et al., VLSI Symposium 2008), both at unknown doses. Measured with Sc alone, in other stacks: −0.05 V for a whole film of its oxide, with fixed charge taken out (Adachi et al., ECS Transactions 11(4), 157, 2007).", "limits": "There is no silicon channel, gate metal or fixed charge, and the layer was put at the interface by hand. The potentials have no explicit long-range electrostatics. PET-MAD's energies favour large dipoles more than r²SCAN's do, so it probably exaggerates differences between layers. The slab's free faces can set its gap. The melt's height is fixed by an assumed volume for each oxide, which the added thickness mostly repeats.", "note": "This is one small glass. Its step scatters from glass to glass by 0.6 to 1.2 V, depending on the layer, so only the mean of many is a prediction. A state's shares are as the DFT code divides it among the atoms, and another division would give other shares.", "zero_of_the_shifts": "The blank only adds HfO₂ to HfO₂, which should shift nothing, yet its vacuum step lies 0.41 ± 0.05 V from that of the stack with no layer, for an unknown cause. So the zero of these shifts is unsure by about that much, and those from the blank were mostly more negative than the measured ones.", "threshold_shift_of_all_cells_V": {"mean": -0.558, "standard_error": 0.078, "cells": 127, "mean_from_the_stack_with_no_layer": -0.146}, "r2SCAN": {"vacuum_step_hafnia_less_silica_eV": 0.466, "slab_gap_eV": 3.534, "highest_filled_state_shares": {"O": 0.95, "Si": 0.0, "Hf": 0.04, "Mg": 0.0, "Sc": 0.01}, "lowest_empty_state_shares": {"O": 0.67, "Si": 0.29, "Hf": 0.0, "Mg": 0.04, "Sc": 0.01}, "threshold_shift_V": -2.717, "largest_force_left_eV_per_angstrom": 0.077, "dopants": {"Mg": {"effective_coordination_number": 4.16, "oxygen_bond_angstrom": 2.013, "share_of_its_oxygens_on_Si": 0.68, "share_of_its_oxygens_on_Hf": 0.4}, "Sc": {"effective_coordination_number": 4.87, "oxygen_bond_angstrom": 2.093, "share_of_its_oxygens_on_Si": 0.37, "share_of_its_oxygens_on_Hf": 0.67}}, "Si_O_Si_bridges": 39, "oxygens_on_one_Si": 18, "O_O_bonds": 0}, "structure_from_the_learned_potentials": {"cell_angstrom": [10.5, 10.5, 29.0], "elements": "O O O O O Si Si Si Si O Si Si O O O O O O O O Si Si O O Si Si O O O O Si O O Si Si O O Si O O Si Si Si Si O Si O O O O O O Si Si O O O Si O O O O O Si O O O O O Si O O Hf O Hf Hf Hf Hf O O O O O O O O O O O Hf O O O O O O O O O O O O O O Hf Hf Hf O O O O O Hf Hf Hf O O O O O Hf Hf Hf Hf Hf Hf O Hf O Hf Hf O O O O O Hf Hf O O Hf O O O Mg O Sc O Mg O Sc O Mg O O Sc O Mg Sc O O O O O O O O Mg Mg Sc Sc", "tags": "011010011110010011100101011000111100001111111011100001110000000000111001221111211121211221222121121212211212212121211212122122221122111121222112111111111111111111111111111", "positions_angstrom": [[1.5, 6.109, 8.541], [1.307, 8.708, 9.429], [7.576, 3.145, 16.554], [9.453, 1.032, 5.214], [9.607, 9.84, 16.33], [4.208, 8.184, 6.22], [9.647, 2.476, 6.009], [1.208, 3.509, 14.392], [6.111, 7.943, 13.95], [4.363, 10.446, 16.643], [7.228, 4.616, 9.494], [3.072, 6.487, 8.408], [7.533, 4.379, 7.911], [1.591, 4.96, 13.84], [8.498, 3.562, 5.596], [2.8, 2.696, 7.534], [2.094, 0.985, 9.771], [3.858, 9.719, 10.577], [4.674, 5.576, 11.662], [9.347, 2.106, 7.572], [7.524, 4.675, 6.324], [5.186, 3.993, 11.736], [7.769, 8.031, 7.653], [8.263, 9.647, 11.651], [6.704, 9.218, 7.683], [0.445, 7.36, 8.85], [2.074, 5.028, 11.002], [3.265, 4.152, 5.449], [8.193, 6.123, 5.94], [9.105, 8.671, 5.413], [2.127, 9.884, 10.349], [9.245, 1.431, 14.522], [8.976, 0.713, 9.718], [9.277, 2.441, 13.309], [9.963, 10.041, 5.726], [0.976, 9.902, 5.206], [5.645, 8.907, 6.498], [2.952, 1.328, 8.398], [6.367, 0.697, 10.635], [6.061, 3.83, 13.063], [8.631, 6.179, 10.664], [3.123, 6.134, 11.371], [8.024, 0.574, 11.068], [5.173, 10.458, 15.209], [3.905, 3.018, 11.982], [2.338, 2.895, 5.977], [0.41, 3.519, 15.812], [3.653, 6.868, 9.909], [1.746, 9.867, 11.882], [3.351, 7.867, 7.573], [0.69, 3.065, 5.845], [9.98, 10.101, 7.348], [4.397, 5.188, 6.087], [5.186, 10.413, 9.847], [5.907, 9.083, 9.147], [7.098, 6.288, 9.854], [5.934, 4.643, 5.884], [2.359, 10.478, 5.822], [3.961, 5.355, 7.656], [3.424, 9.337, 5.4], [2.252, 0.192, 7.454], [2.692, 1.472, 5.227], [4.458, 0.77, 8.662], [8.807, 7.499, 6.546], [10.143, 7.243, 7.409], [4.354, 6.725, 5.472], [9.849, 7.024, 10.015], [8.677, 4.574, 10.286], [6.03, 3.845, 10.263], [9.003, 0.622, 8.13], [7.481, 0.161, 7.7], [2.514, 2.673, 14.829], [3.978, 4.897, 23.365], [5.128, 3.146, 23.79], [9.039, 4.342, 16.046], [8.206, 1.408, 19.6], [3.245, 8.569, 16.423], [9.284, 7.879, 15.751], [10.377, 3.156, 23.794], [9.3, 10.087, 19.715], [4.455, 8.26, 18.07], [4.669, 3.467, 15.95], [2.685, 3.153, 23.74], [9.399, 1.342, 17.946], [5.448, 4.897, 21.976], [1.857, 8.621, 17.884], [6.714, 3.387, 19.654], [5.447, 8.399, 21.973], [10.374, 10.154, 23.788], [5.681, 9.975, 18.478], [7.932, 10.153, 23.739], [7.974, 8.403, 21.782], [5.448, 1.4, 21.971], [1.886, 4.836, 17.943], [2.683, 10.15, 23.736], [8.287, 6.041, 15.466], [3.891, 2.781, 18.515], [2.727, 1.405, 21.781], [3.29, 6.655, 15.842], [2.725, 8.404, 21.776], [1.568, 6.71, 19.981], [5.125, 10.149, 23.786], [5.122, 6.647, 23.788], [5.887, 6.369, 14.291], [2.995, 8.31, 19.655], [1.313, 10.155, 22.263], [2.662, 1.368, 19.635], [7.976, 4.901, 21.784], [10.373, 6.652, 23.79], [6.785, 10.194, 20.174], [7.931, 6.656, 23.739], [9.497, 6.481, 19.924], [6.566, 3.149, 22.264], [8.355, 8.199, 19.673], [1.316, 3.156, 22.265], [4.047, 10.253, 19.634], [4.046, 6.559, 19.834], [7.977, 1.405, 21.783], [6.996, 8.434, 18.19], [7.935, 3.153, 23.741], [5.813, 3.182, 17.725], [3.975, 8.398, 23.362], [9.226, 8.402, 23.367], [8.358, 4.76, 19.761], [6.562, 6.649, 22.264], [9.229, 4.902, 23.368], [2.681, 6.654, 23.732], [3.981, 1.399, 23.364], [6.971, 6.576, 20.141], [0.109, 10.187, 18.149], [6.564, 10.15, 22.264], [0.197, 8.404, 21.977], [10.29, 7.873, 14.048], [1.655, 1.253, 17.864], [1.816, 3.117, 20.208], [5.747, 5.238, 17.577], [9.229, 1.404, 23.368], [0.383, 6.358, 18.288], [0.199, 1.408, 21.977], [2.726, 4.899, 21.779], [1.311, 6.653, 22.261], [2.359, 8.879, 14.656], [6.654, 1.23, 18.078], [0.197, 4.903, 21.975], [7.451, 5.274, 13.596], [9.389, 4.968, 17.938], [2.876, 4.906, 19.702], [0.396, 6.669, 16.213], [5.587, 7.392, 10.721], [1.487, 10.158, 20.058], [1.534, 6.903, 14.396], [8.514, 1.86, 11.981], [4.38, 2.568, 14.034], [9.235, 3.062, 20.093], [0.464, 2.764, 13.04], [8.352, 1.02, 16.186], [8.326, 6.538, 12.177], [1.977, 3.328, 11.76], [3.342, 9.266, 12.973], [6.628, 0.496, 15.393], [5.103, 8.782, 14.985], [8.814, 3.898, 13.884], [9.753, 8.103, 18.062], [5.485, 8.318, 12.485], [4.36, 0.538, 13.938], [2.756, 7.247, 12.482], [7.628, 8.378, 14.314], [5.659, 6.805, 18.741], [8.915, 8.37, 12.808], [2.342, 3.024, 16.978], [4.871, 5.465, 15.79]]}, "structure_after_r2SCAN": {"cell_angstrom": [10.5, 10.5, 29.0], "elements": "O O O O O Si Si Si Si O Si Si O O O O O O O O Si Si O O Si Si O O O O Si O O Si Si O O Si O O Si Si Si Si O Si O O O O O O Si Si O O O Si O O O O O Si O O O O O Si O O Hf O Hf Hf Hf Hf O O O O O O O O O O O Hf O O O O O O O O O O O O O O Hf Hf Hf O O O O O Hf Hf Hf O O O O O Hf Hf Hf Hf Hf Hf O Hf O Hf Hf O O O O O Hf Hf O O Hf O O O Mg O Sc O Mg O Sc O Mg O O Sc O Mg Sc O O O O O O O O Mg Mg Sc Sc", "tags": "011010011110010011100101011000111100001111111011100001110000000000111001221111211121211221222121121212211212212121211212122122221122111121222112111111111111111111111111111", "positions_angstrom": [[1.5, 6.109, 8.541], [1.284, 8.696, 9.363], [7.746, 2.588, 16.315], [9.453, 1.032, 5.214], [9.667, 9.275, 16.079], [4.208, 8.184, 6.22], [9.647, 2.476, 6.009], [1.364, 2.985, 14.14], [6.203, 7.526, 13.795], [4.465, 9.952, 16.457], [7.306, 4.467, 9.492], [3.072, 6.487, 8.408], [7.533, 4.379, 7.911], [1.815, 4.393, 13.5], [8.498, 3.562, 5.596], [2.8, 2.696, 7.534], [2.087, 0.963, 9.775], [3.807, 9.628, 10.498], [4.729, 5.251, 11.519], [9.347, 2.106, 7.572], [7.524, 4.675, 6.324], [5.259, 3.678, 11.623], [7.769, 8.031, 7.653], [8.262, 9.35, 11.511], [6.704, 9.218, 7.683], [0.443, 7.342, 8.842], [2.23, 4.696, 10.681], [3.265, 4.152, 5.449], [8.193, 6.123, 5.94], [9.105, 8.671, 5.413], [2.101, 9.834, 10.32], [9.386, 1.031, 14.359], [8.993, 0.572, 9.705], [9.397, 2.054, 13.158], [9.963, 10.041, 5.726], [0.976, 9.902, 5.206], [5.645, 8.907, 6.498], [2.952, 1.328, 8.398], [6.358, 0.52, 10.629], [6.114, 3.494, 12.958], [8.711, 6.013, 10.635], [3.193, 5.809, 11.224], [8.005, 0.311, 11.016], [5.237, 10.005, 15.012], [4.013, 2.647, 11.762], [2.338, 2.895, 5.977], [0.576, 3.032, 15.546], [3.719, 6.759, 9.886], [1.706, 9.681, 11.836], [3.351, 7.867, 7.573], [0.69, 3.065, 5.845], [9.98, 10.101, 7.348], [4.397, 5.188, 6.087], [5.141, 10.329, 9.821], [5.867, 9.023, 9.094], [7.161, 6.122, 9.856], [5.934, 4.643, 5.884], [2.359, 10.478, 5.822], [3.961, 5.355, 7.656], [3.424, 9.337, 5.4], [2.252, 0.192, 7.454], [2.692, 1.472, 5.227], [4.458, 0.77, 8.662], [8.807, 7.499, 6.546], [10.143, 7.243, 7.409], [4.354, 6.725, 5.472], [9.874, 6.94, 10.004], [8.784, 4.423, 10.206], [6.155, 3.592, 10.183], [9.003, 0.622, 8.13], [7.481, 0.161, 7.7], [2.629, 2.093, 14.548], [4.144, 4.206, 23.052], [5.294, 2.455, 23.477], [9.188, 3.816, 15.82], [8.372, 0.786, 19.309], [3.403, 7.988, 16.194], [9.364, 7.297, 15.586], [10.544, 2.465, 23.481], [9.452, 9.442, 19.403], [4.638, 7.62, 17.774], [4.776, 2.863, 15.668], [2.852, 2.462, 23.428], [9.572, 0.755, 17.675], [5.614, 4.206, 21.663], [1.996, 7.894, 17.625], [6.897, 2.718, 19.323], [5.613, 7.708, 21.661], [10.54, 9.464, 23.476], [5.849, 9.333, 18.197], [8.098, 9.462, 23.426], [8.14, 7.712, 21.469], [5.615, 0.709, 21.658], [2.088, 4.204, 17.638], [2.849, 9.459, 23.424], [8.316, 5.51, 15.349], [4.058, 2.111, 18.221], [2.893, 0.714, 21.469], [3.41, 6.106, 15.525], [2.891, 7.713, 21.464], [1.755, 6.022, 19.698], [5.291, 9.458, 23.474], [5.288, 5.956, 23.476], [5.982, 5.954, 14.089], [3.171, 7.625, 19.376], [1.479, 9.464, 21.951], [2.829, 0.688, 19.33], [8.142, 4.21, 21.471], [10.54, 5.961, 23.477], [6.951, 9.503, 19.861], [8.097, 5.965, 23.427], [9.682, 5.852, 19.636], [6.732, 2.458, 21.951], [8.513, 7.55, 19.366], [1.482, 2.465, 21.953], [4.21, 9.571, 19.353], [4.232, 5.895, 19.528], [8.144, 0.714, 21.47], [7.174, 7.794, 17.852], [8.101, 2.462, 23.428], [5.959, 2.545, 17.418], [4.142, 7.707, 23.049], [9.392, 7.711, 23.054], [8.54, 4.111, 19.473], [6.728, 5.958, 21.952], [9.395, 4.211, 23.055], [2.848, 5.963, 23.42], [4.147, 0.708, 23.052], [7.15, 5.902, 19.808], [0.253, 9.586, 17.864], [6.73, 9.46, 21.951], [0.363, 7.713, 21.664], [10.381, 7.375, 13.876], [1.811, 0.592, 17.552], [1.989, 2.437, 19.883], [5.847, 4.594, 17.269], [9.396, 0.714, 23.056], [0.574, 5.733, 18.017], [0.365, 0.717, 21.665], [2.893, 4.208, 21.467], [1.477, 5.962, 21.948], [2.393, 8.385, 14.519], [6.852, 0.566, 17.747], [0.363, 4.212, 21.662], [7.583, 4.906, 13.475], [9.62, 4.306, 17.701], [3.067, 4.225, 19.406], [0.467, 5.98, 15.92], [5.636, 7.173, 10.634], [1.637, 9.496, 19.738], [1.612, 6.364, 14.2], [8.47, 1.571, 11.924], [4.494, 2.047, 13.786], [9.403, 2.411, 19.824], [0.552, 2.301, 12.797], [8.431, 0.453, 15.962], [8.417, 6.271, 12.154], [2.067, 3.054, 11.585], [3.287, 8.902, 12.865], [6.663, 0.148, 15.04], [5.21, 8.325, 14.855], [8.971, 3.532, 13.678], [9.903, 7.459, 17.746], [5.547, 7.986, 12.369], [4.364, 0.025, 13.745], [2.741, 6.872, 12.338], [7.713, 7.958, 14.202], [5.833, 6.156, 18.423], [9.023, 8.145, 12.739], [2.486, 2.387, 16.704], [4.974, 4.866, 15.498]]}, "run_times": ["melt and quench of 2 cells with the learned potential PET-MAD, 64 runs (171 atoms): 2,186 to 6,576 s each on 4 vCPUs (AMD EPYC, Intel Xeon).", "r²SCAN relaxation, 127 runs (171 atoms): 106 to 808 s each on 16 vCPUs (AMD EPYC, Intel Xeon).", "HSE06 single point, 4 runs (171 atoms): 643 to 748 s each on 16 vCPUs (AMD EPYC)."]}